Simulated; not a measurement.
{"formula": "Zn4TeSe3", "space_group": "R3m", "property": "surface energy and band edges", "of": {"face": "(1 1 -2 3)", "terminations": ["Te, with Zn at 0.16 Å beneath it as cut", "Zn, with Se at 0.12 Å, Zn at 0.49 Å, Se at 0.60 Å, Zn at 0.98 Å and Se at 1.09 Å beneath it as cut"]}, "method": {"name": "r²SCAN+rVV10 on a slab", "program": "dft"}, "notes": ["The slab's two sides differ, so its energy and stress are their means, and any pair of numbers is in the order of the terminations.", "The slab is bare and stoichiometric. A learned potential (PET-OMat) chose its cut.", "The values leave out spin–orbit coupling.", "The remaining notes are on the crystal's structure and ground state.", "Without spin–orbit coupling, a narrow gap in r²SCAN+rVV10 of a compound of Sb, Te, Hg or Tl can be too wide as well as too narrow.", "With spin–orbit coupling a gap in r²SCAN+rVV10 is usually too narrow, so it needn't be nearer the real one than the gap without."], "caution": "Some of these results are doubtful; see the notes after them.", "structure": {"cell": {"a": 4.07, "c": 39.843}, "sites": [["Zn", "3a", 0, 0, 0], ["Zn", "3a", 0, 0, 0.2418], ["Zn", "3a", 0, 0, 0.4943], ["Zn", "3a", 0, 0, 0.7469], ["Te", "3a", 0, 0, 0.3077], ["Se", "3a", 0, 0, 0.061], ["Se", "3a", 0, 0, 0.5557], ["Se", "3a", 0, 0, 0.8083]], "relaxed_in": "r²SCAN+rVV10", "starting_structure": "a calculated one from the Alexandria database", "slab": {"atoms": 72, "thickness_A": 18.1, "surface_cell": {"a": 7.05, "b": 13.49, "gamma": 95.0}}}, "values": {"mean_surface_energy_J_per_m2": null, "ionisation_energy_eV": null, "electron_affinity_eV": null}, "ground_state": {"method": "r²SCAN+rVV10", "program": "dft", "energy_above_hull_meV_per_atom": 23, "magnetic_order": "none"}, "notes_on_the_results": {"notes": ["As cut, the slab has an electric field inside, from a polar cut or from charge that passes between its sides, and it wasn't relaxed. Another termination of this face needn't have one. Such a field tilts a slab's levels, and makes its energy depend on its thickness. So its figures are unreliable, and none is given as a value.", "The cut breaks 6.3 Zn–Se (2.47 Å) and 3.2 Zn–Te (2.56 to 2.63 Å) bonds per nm², for the two new faces together."], "on_the_method": {"known_error": "None applies, since it gives no value."}}, "run_times": {"this_property": ["The learned potential PET-OMat, first guess at the structure, which DFT may not use (8 atoms): 8 s on 4 vCPUs (AMD EPYC).", "The learned potential PET-OMat, screening and relaxations of candidate slabs, 4 runs (at most 128 atoms): from 53 s (1 face) to 3.3 min (13 faces) on 16 vCPUs (AMD EPYC), summing to 6.6 min.", "r²SCAN+rVV10 relaxation in a fixed cell, 2 runs (48 atoms, cell with vacuum, 4 steps): 4 s (6 k-points) and 5 s (4 k-points) on one H100 GPU.", "r²SCAN+rVV10 relaxation in a fixed cell, 2 runs (72 atoms, cell with vacuum): 59 s (4 k-points, 4 steps) and 96 s (6 k-points, 5 steps) on 16 vCPUs (AMD EPYC).", "r²SCAN+rVV10 single point, 6 runs: from 10 s (8 atoms, 72 k-points) to 87 s (48 atoms, 6 k-points, cell with vacuum) on 4 vCPUs, summing to 3.1 min.", "r²SCAN+rVV10 single point, 15 runs: from 18 s (48 atoms, 3 k-points, cell with vacuum) to 6.2 min (72 atoms, 40 k-points, cell with vacuum) on 16 vCPUs, summing to 29 min.", "r²SCAN+rVV10 single point with band energies, 2 runs (72 atoms, cell with vacuum): 2.2 min (5 k-points, bands at 15 k-points) and 2.7 min (6 k-points, bands at 17 k-points) on 16 vCPUs (AMD EPYC).", "r²SCAN+rVV10 single point with band energies, 2 runs (8 atoms, bands at 1 k-point): 9 s (49 k-points) and 10 s (100 k-points) on 4 vCPUs (AMD EPYC).", "HSE06 single point (8 atoms, 100 k-points): 15 s on 16 vCPUs (AMD EPYC).", "HSE06 single point, 2 runs (48 atoms, cell with vacuum): 8.2 min (2 k-points) and 20 min (3 k-points) on 16 vCPUs (AMD EPYC).", "Together these used 19 vCPU-hours and 9 s of an H100.", "These runs were for 6 cuts of its faces together."]}}